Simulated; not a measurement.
{"step": "CNH2* → CNH* + H*", "face": "NiSi(010)", "about": "Part of a network of reactions for the thermal atomic layer deposition of NiSi on itself. The slab was cut from the crystal at rev-vdW-DF2's lattice (a = 5.156, b = 3.364, c = 5.600 Å), and is 6.7 Å thick, with its lowest 40% of atoms held and Ni and Si outermost. In rev-vdW-DF2 its surface energy is 16% above that of the lowest face that was tried, (111), at chemical potentials midway between those of the film's equilibria with its two neighbouring solids. In rev-vdW-DF2's tests of this slab with Cl, CO and an adatom, a finer k-mesh than the energies' moved an energy of adsorption by up to 0.01 eV (0.9%), a wider cell (where the site was the same) by 0.05 eV (3.9%), and more held layers by 0.03 eV (2.3%), where the percentages are of those energies' mean size. Large adsorbates in the wide cell also shift the top atoms sideways, by up to 0.5 Å, which those tests don't cover. ", "method": "Plane-wave PAW DFT in our DFT code. rev-vdW-DF2 made the structures and vibrations, from starts that learned potentials proposed, and r²SCAN+rVV10, optB88-vdW and RPBE are single points on those structures. optB88-vdW is close kin to rev-vdW-DF2, so their agreement shows little, and RPBE has no dispersion, so it binds large fragments too weakly. A star marks what is adsorbed. Each fragment is alone in its cell on a clean face, where a film that grows is crowded and rough. Energies are electronic, with no zero-point energy unless they say so. The slab is Ni40Si40, with its lowest 32 atoms held, in a cell of 1.16 nm² by 22.5 Å, with a dipole correction. Its k-mesh is 2×2 shifted for structures and 3×3 shifted for energies, which are extrapolated from a Gaussian smearing of 0.2 eV. Each energy had a search for lower electronic states. rev-vdW-DF2's also tested for a magnet, and the other methods have spin only where it found one. Wavenumbers are with the slab held still, so by the reduced mass the stretch of a bond to one of its atoms is too low, by up to about half where that atom is much the lighter. Reactants and products are each at their lowest found, and apart, from runs that aren't among those timed here. Atoms count as bonded within 1.22 times the sum of their covalent radii plus 0.1 Å, and hollows of different stacking aren't told apart.", "search": "The learned potential PET-MAD began 18 scans and 40 guesses with the bonds half made, and refined the lowest, which it also tried at 24 other places. Another learned potential climbed from 32 copies of the lowest tops. DFT tried 3 of the lowest paths, and a lower one may exist. Moves between sites and conformers are taken to be faster than the step. One calculator jumped between all these structures, which is the likely cause of any warning on its trajectory's energy.", "known_errors": ["Against 15 barriers of small molecules on Ru, Rh, Ir and NiAl, derived from measurements (three are those of functionals that match molecular beams, one of them RPBE), the mean absolute error was 0.41 eV (46% of the mean size) in rev-vdW-DF2, 0.50 (55%) in r²SCAN+rVV10, 0.35 (39%) in optB88-vdW and 0.16 (18%) in RPBE. On average rev-vdW-DF2 put the 7 from the gas 0.56 eV (77%) too low, the 5 splittings on the surface 0.29 eV (31%) too low and the 3 recombinations 0.28 eV (22%) too high. In rev-vdW-DF2, 29 differences between them of over 0.2 eV (0.87 on average) were 58% off, and 86% had the right sign. So rev-vdW-DF2 missed our pass mark (0.2 eV and 25%, with differences under 50% off and 85% right in sign). RPBE met it. Trends between faces are barely tested. No measured case had a halogen, a precursor or a large ligand, or was on Mo or a silicide.", "A random 162 steps were searched again on PET-MAD alone, about three times as hard and from another seed. In rev-vdW-DF2 its top was over 0.1 eV lower (about 14% of a typical barrier) in 24, and that much higher in 11. Only 10 of the lower ones were converged saddles that lead to the products, and those were at most 0.5 eV lower.", "As a test of the program alone, VASP made r²SCAN+rVV10 single points on the same structures for 1099 steps of smaller fragments without spin. Its barriers differed from our DFT code's by a mean 0.004 eV (0.6% of their mean size), and by at most 0.03."], "outcome": "The top is a saddle that was converged on DFT's forces, with a negative curvature along its mode. DFT relaxations from its two sides gave the structures before and after it. Those could stop at 0.05 eV/Å, so either may be a shelf and no true minimum.", "top_above_the_reactants_eV": {"rev-vdW-DF2": 1.11, "r²SCAN+rVV10": 1.18, "optB88-vdW": 1.11, "RPBE": 1.13, "range": "0.07 eV, 6% of their mean size (0.07 eV without RPBE)"}, "reaction_energy_eV": {"rev-vdW-DF2": 0.15, "r²SCAN+rVV10": 0.07, "optB88-vdW": 0.1, "RPBE": 0.16, "range": "0.09 eV, 75% of their mean size (0.08 eV without RPBE)", "signs": "agree"}, "rates": {"about": "By transition-state theory, at kT/h over the highest in free energy of the top and the two sides, with no tunnelling, diffusion or count of equivalent paths. Where two fragments meet, a constant is per site, and is to be multiplied by both coverages. The adsorbate's atoms vibrate harmonically on a rigid slab, with imaginary modes and those under 50 cm⁻¹ raised to that, which understates the entropy of what is loosely bound.", "°C": [200, 300, 400], "forward": {"rev-vdW-DF2_zero_point_change_to_the_top_eV": -0.23, "rev-vdW-DF2_prefactor_over_the_top_at_300_°C_per_s": "9.8e+12", "log10_rate_constant_per_s": {"rev-vdW-DF2": [3.6, 5.3, 6.5], "r²SCAN+rVV10": [2.8, 4.6, 6.0], "optB88-vdW": [3.5, 5.3, 6.5], "RPBE": [3.3, 5.0, 6.3], "range": [0.8, 0.7, 0.5], "range_without_RPBE": [0.8, 0.7, 0.5]}}, "backward": {"rev-vdW-DF2_zero_point_change_to_the_top_eV": -0.09, "rev-vdW-DF2_prefactor_over_the_top_at_300_°C_per_s": "9.3e+12", "log10_rate_constant_per_s": {"rev-vdW-DF2": [3.6, 5.3, 6.5], "r²SCAN+rVV10": [2.0, 4.0, 5.4], "optB88-vdW": [3.1, 4.9, 6.1], "RPBE": [3.5, 5.2, 6.4], "range": [1.6, 1.3, 1.1], "range_without_RPBE": [1.6, 1.3, 1.1]}}}, "in_rev-vdW-DF2": {"apart": {"CNH2*": "C to 1 Ni and 2 Si; N to 1 Ni", "CNH*": "C to 1 Ni and 2 Si; N to 1 Ni", "H*": "H to 1 Si"}, "along_the_path": {"before": {"eV_against_the_top_on_the_structures_mesh": -1.1, "parting_N2–H4_Å": 1.02, "bonded": "C to 1 Ni and 2 Si; N to 1 Ni"}, "top": {"eV_against_the_top_on_the_structures_mesh": 0.0, "parting_N2–H4_Å": 1.54, "bonded": "C to 1 Ni and 2 Si; N to 1 Ni; H to 1 Si"}, "after": {"eV_against_the_top_on_the_structures_mesh": -0.69, "parting_N2–H4_Å": 3.03, "bonded": "C to 1 Ni and 2 Si; N to 1 Ni; H to 1 Si"}}, "at_the_top": {"bonds_to_the_slab_Å": {"C1–Si(s)": [1.92, 1.93], "C1–Ni(s)": [2.21], "N2–Ni(s)": [2.08], "H4–Si(s)": [1.71]}, "own_bonds_Å": {"C1–N2": 1.35, "N2–H3": 1.03}, "bader_charge_e": -1.54, "bader_charges_e": {"C1": -0.78, "N2": -1.06, "H3": 0.39, "H4": -0.09}, "work_function_eV": {"clean": 5.01, "with_it": 4.69}, "d_band_centre_of_the_bonded_atoms_when_clean_eV": -1.77, "largest_move_of_a_slab_atom_Å": 0.18, "wavenumbers_cm-1": "1284i 222 315 342 424 526 604 868 1035 1106 1241 3314", "structure_Å": "C1 0.00 0.00 0.89; N2 0.85 0.76 1.61; H3 1.40 0.33 2.36; H4 0.58 2.26 1.38; Si(s) 0.50 -1.70 0.13; Si(s) -1.43 0.87 -0.05; Ni(s) 2.02 0.16 0.00; Si(s) 0.63 3.44 0.14"}}, "run_times": ["a search for a fragment's poses with the learned potential PET-MAD (84 atoms): 255 s on 16 vCPUs (Intel Xeon).", "a search for a step's saddles with the learned potential PET-MAD (84 atoms): 904 s on 16 vCPUs (Intel Xeon).", "rev-vdW-DF2 search for a saddle and its ends in our DFT code, with the learned potential PET-MAD choosing the steps (84 atoms): 606 s on 16 vCPUs (AMD EPYC).", "rev-vdW-DF2 relaxation of a slab in our DFT code (80 atoms): 40 s on 16 vCPUs (Intel Xeon).", "rev-vdW-DF2 single point on a slab in our DFT code, with a search for lower electronic states, 3 runs (80 to 84 atoms): 25 to 288 s each on 16 vCPUs (AMD EPYC, Intel Xeon).", "r²SCAN+rVV10 single point on a slab in our DFT code, with a search for lower electronic states, 2 runs (80 to 84 atoms): 243 to 415 s each on 16 vCPUs (Intel Xeon).", "optB88-vdW single point on a slab in our DFT code, with a search for lower electronic states, 2 runs (80 to 84 atoms): 48 to 56 s each on 16 vCPUs (AMD EPYC, Intel Xeon).", "RPBE single point on a slab in our DFT code, with a search for lower electronic states, 2 runs (80 to 84 atoms): 28 to 48 s each on 16 vCPUs (AMD EPYC).", "searches for saddles and their ends with a learned potential, and not DFT (84 atoms): 22 s on one shared H100.", "rev-vdW-DF2 force constants of an adsorbate by finite differences in our DFT code (84 atoms): 313 s on 16 vCPUs (AMD EPYC)."]}